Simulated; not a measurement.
{"formula": "NaTlGaBr3", "space_group": "P2_1/m", "property": "Bader charges", "method": {"name": "r²SCAN+rVV10, with Bader's analysis of the density", "program": "our DFT code", "known_error": "In our tests on over 100 crystals, our DFT code's and VASP's mean charges of an element differed by 0.01 e in the median, and by about 0.3 e at most, in perchlorates, where our DFT code's match a calculation with all the electrons."}, "notes": ["Sites are numbered by element in the order of the structure's list, and are given only where an element's atoms differ by 0.05 e or more.", "A Bader charge is not an oxidation state: in a salt it's usually smaller, and in an alloy it also counts how the atoms share the space.", "Our own script averages the atoms' charges, and gives any maximum of the density on a bond between two like atoms of a non-metal or metalloid to those atoms.", "The values leave out spin–orbit coupling.", "The remaining notes are on the crystal's structure and ground state.", "Without spin–orbit coupling, the gap in r²SCAN+rVV10 of a halide of Tl or Pb is typically about 10% too narrow."], "values": {"mean_charges_e": {"Na": 0.87, "Tl": 0.67, "Ga": 0.56, "Br": -0.7}, "charges_of_unlike_sites_e": {"Br1": -0.76, "Br2": -0.65, "Br3": -0.68}, "mean_basin_volumes_Å3": {"Na": 9.5, "Tl": 31.0, "Ga": 19.3, "Br": 38.7}}, "structure": {"cell": {"a": 8.358, "b": 4.171, "c": 10.816, "beta": 104.77}, "sites": [["Na", "2e", 0.1442, 0.25, 0.1497], ["Tl", "2e", 0.7512, 0.25, 0.2885], ["Ga", "2e", 0.6062, 0.25, 0.5443], ["Br", "2e", 0.1133, 0.25, 0.8806], ["Br", "2e", 0.1535, 0.25, 0.4249], ["Br", "2e", 0.5951, 0.25, 0.7792]], "relaxed_in": "r²SCAN+rVV10", "starting_structure": "a calculated one from the Alexandria database"}, "ground_state": {"method": "r²SCAN+rVV10", "program": "our DFT code", "energy_above_hull_meV_per_atom": 81, "magnetic_order": "none"}, "notes_on_the_results": {"notes": ["The basins leave out 3% of the cell, where the density is under 0.001 electrons per bohr³."]}, "run_times": {"this_property": ["Our DFT code, r²SCAN+rVV10 single point with Bader charges (12 atoms, 120 k-points): 11 s on 16 vCPUs (Intel Xeon)."]}}